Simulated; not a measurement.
{"series": "Knocking atoms off bare Cu(110), then modified (added Cl: 6 in the cell, or 8.4 per nm²), along the normal", "what_changes": "the kicked atoms", "about": "These values are gathered from the members' own records, and the series may have further members that aren't given here. A pair of members is compared in the methods that have both. The methods disagree on it if two put it in opposite orders, each by more than any stated margin, and it's otherwise too close to tell if one is within that margin. Signs are counted likewise. A percentage is null where the mean size is within the margin. Agreement between methods doesn't show that they're right.", "quantities": [{"quantity": "the least kick that takes it off, in eV", "methods_and_checks": ["Molecular dynamics in r²SCAN in VASP, on few k-points, with each threshold found to within 3%. Where surfaces are compared, each has one site, chosen for its few bonds to the host, and beside a foreign atom if any is. It needn't be the easiest site. A group's atoms all get the same velocity, and the threshold for a recoil of just one of them could be quite different. A sample was searched again in other functionals. Three thresholds in r²SCAN were checked against electron-beam damage. A threshold's largest part is the energy to free an atom, which was checked by 24 elements' cohesive energies, without zero-point or spin–orbit terms. In r²SCAN those are a mean of 0.36 eV (6%) off, and the differences between elements 0.51 eV (25%), of which 94% have the right sign. The three thresholds meet the marks that were set beforehand, but those differences miss theirs, of 20%, so a comparison between elemental solids is rough."], "members": [{"member": "Cl from atom 66, with 2 bonds to Cu", "r²SCAN": 3.86}, {"member": "Cl from atom 68, with 3 bonds to Cu", "r²SCAN": 3.46}, {"member": "Cu from atom 60, with 9 bonds to Cl and Cu", "note": "CuCl₂ leaves.", "r²SCAN": 5.98}, {"member": "CuCl from atom 60, with 10 bonds to Cl and Cu", "note": "It probably has to squeeze past another atom.", "r²SCAN": 5.45}]}, {"quantity": "the frozen removal energy, in eV", "methods_and_checks": ["In VASP, on few k-points. The energy to take the kicked atoms far away with every atom frozen, theirs and the slab's, as single points on the r²SCAN structure. The slab and the free atoms are each neutral, and each the lowest that a few starting spins led to. The other methods start from r²SCAN's electronic states, and only rVV10 has long-range dispersion. Nothing relaxes, so it's more than a desorption energy. It can't be measured."], "members": [{"member": "Cl from atom 66, with 2 bonds to Cu", "r²SCAN": 3.5, "r²SCAN+rVV10": 3.7, "PBEsol": 3.72, "RPBE": 2.86}, {"member": "Cl from atom 68, with 3 bonds to Cu", "r²SCAN": 3.17, "r²SCAN+rVV10": 3.39, "PBEsol": 3.4, "RPBE": 2.49}, {"member": "Cu from atom 60, with 9 bonds to Cl and Cu", "r²SCAN": 4.49, "r²SCAN+rVV10": 4.78, "PBEsol": 4.79, "RPBE": 3.22}, {"member": "CuCl from atom 60, with 10 bonds to Cl and Cu", "r²SCAN": 4.0, "r²SCAN+rVV10": 4.48, "PBEsol": 4.24, "RPBE": 2.29}], "agreement": {"margin": 0.1, "all methods": {"on_each_member's_sign": {"agree": 4, "disagree": 0}, "on_each_pair's_order": {"agree": 4, "disagree": 2}}, "r²SCAN+rVV10 against r²SCAN": {"on_each_member's_sign": {"agree": 4, "disagree": 0}, "on_each_pair's_order": {"agree": 6, "disagree": 0}, "mean_difference": 0.298, "mean_absolute_difference_as_percent_of_the_mean_size": 7.8, "mean_absolute_difference_in_changes_between_members_as_percent_of_their_mean_size": 20.4}, "PBEsol against r²SCAN": {"on_each_member's_sign": {"agree": 4, "disagree": 0}, "on_each_pair's_order": {"agree": 6, "disagree": 0}, "mean_difference": 0.248, "mean_absolute_difference_as_percent_of_the_mean_size": 6.5, "mean_absolute_difference_in_changes_between_members_as_percent_of_their_mean_size": 5.6}, "RPBE against r²SCAN": {"on_each_member's_sign": {"agree": 4, "disagree": 0}, "on_each_pair's_order": {"agree": 4, "disagree": 2}, "mean_difference": -1.07, "mean_absolute_difference_as_percent_of_the_mean_size": 28.4, "mean_absolute_difference_in_changes_between_members_as_percent_of_their_mean_size": 85.2}}}]}